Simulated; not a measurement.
{"formula": "SrS3", "space_group": "Aea2", "property": "relaxed structure and formation energy", "method": {"name": "r²SCAN+rVV10", "program": "dft", "known_error": "On compounds with a large volume per atom in our tests, it missed measured formation enthalpies by 0.06 eV per atom and volumes by 1.7% on average. Its competing phases and elements may have used any of our builds. Put on one zero, their energies agreed within 0.13 meV per atom in nine of ten, but about one magnetic run in fifty ended in another state."}, "notes": ["A learned potential took the relaxation's first steps, and DFT finished it. No distortion of lower symmetry was looked for, except any that an order of spins or orbitals brings, so the crystal may be unstable against one.", "The hull is built from a list of measured and predicted phases of these elements, in the same method. Most of those were relaxed by a learned potential and then loosely by DFT, which in a few left the potential's cell as it was.", "A label such as S1 counts that element's sites, in the structure's order.", "A real form can lie above another if it is made at high pressure or temperature. DFT can also misrank two forms, as r²SCAN puts rutile above anatase, and hcp Co above bcc.", "The gap in r²SCAN+rVV10 is typically 20 to 30% too narrow, by our tests."], "caution": "Some of these results are doubtful; see the notes after them.", "values": {"formation_energy_eV_per_atom": -1.223, "energy_above_hull_meV_per_atom": 22, "cohesive_energy_eV_per_atom": 4.02, "band_gap_eV": 1.25, "gap_is_direct": true, "least_direct_gap_eV": 1.25, "density_g_per_cm3": 3.11, "volume_Å3_per_atom": 24.56, "magnetic_order": "none", "dimensions_of_bonding": 3, "is_polar": true, "nearest_neighbours_Å": {"S–S": 2.08, "Sr–S": 2.98}, "neighbours": {"Sr": "9 S at 2.98 to 3.42 Å [1 more S at 3.80 Å]", "S1": "2 S at 2.08 Å (106° apart) and 3 Sr (1 at 3.29 and 2 at 3.42 Å)", "S2": "1 S at 2.08 Å and 3 Sr (1 at 2.98, 1 at 3.03 and 1 at 3.04 Å)"}, "lowest_mixture_of_other_formulas": [{"formula": "SrS", "space_group": "Fm-3m", "share_of_atoms": 0.5, "formation_energy_eV_per_atom": -2.489, "structure_is_from": "the Materials Project"}, {"formula": "S", "share_of_atoms": 0.5}], "energy_above_that_mixture_meV_per_atom": 22}, "structure": {"cell": {"a": 6.825, "b": 8.121, "c": 7.088}, "sites": [["Sr", "4a", 0, 0, 0], ["S", "4a", 0, 0, 0.4635], ["S", "8b", 0.1394, 0.1673, 0.6405]], "relaxed_in": "r²SCAN+rVV10", "before_relaxation": {"source": "a calculated one from the Materials Project", "space_group": "Aea2", "cell": {"a": 6.923, "b": 8.116, "c": 7.191}, "sites": [["Sr", "4a", 0, 0, 0], ["S", "4a", 0, 0, 0.467], ["S", "8b", 0.14, 0.1653, 0.6405]]}}, "notes_on_the_results": {"notes": ["In a separate calculation of its elastic constants at 0 K, a strain lowered the structure's energy, so it came out mechanically unstable. These values are for it undistorted.", "Through its 9 S, Sr shares edges with 4 Sr, and corners with 10 Sr.", "The formation energy is relative to fcc Sr (ferromagnetic in r²SCAN+rVV10, unlike the real metal; the moments lower that metal by about 8 meV per Sr atom) and orthorhombic S₈.", "Another structure of this formula, one built by analogy with a form of BaS₃, in space group P-42_1m, lies 10 meV per atom below the crystal. That structure has a formation energy of −1.233 eV per atom and 22.1 Å³ per atom, and is listed with 8 atoms in its primitive cell. On its own mesh of k-points, that structure's gap is 1.8 eV in r²SCAN+rVV10.", "The relaxed crystal is itself among the listed phases, one from the Materials Project, and the Materials Project or the COD lists a sample in its space group.", "No moments survive from a start with parallel spins.", "The band gap is direct, at the zone-boundary point k = (0, 1, 0). Here k is in the reciprocal axes of the conventional cell."]}, "run_times": {"relaxation_and_ground_state": ["r²SCAN+rVV10 single point, 2 runs (8 atoms): 16 s (192 k-points) and 19 s (60 k-points, spin-polarised) on 4 vCPUs (Intel Xeon).", "r²SCAN+rVV10 relaxation (8 atoms, 60 k-points, 6 steps): 15 s on 4 vCPUs (Intel Xeon).", "r²SCAN+rVV10 single point with band energies, 2 runs (8 atoms, 60 k-points): 16 s (bands at 79 k-points) and 16 s (bands at 15 k-points) on 4 vCPUs (Intel Xeon).", "Together these used 5.5 vCPU-minutes."]}}